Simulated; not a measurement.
{"material": "amorphous Dy₀.₇Y₀.₃O₁.₅ on 3C-SiC", "family": "amorphous insulators on silicon, germanium and other cubic channels", "design": {"channel": "3C-SiC", "host": "Dy", "guest": "Y", "share": 0.3, "nitrogen": 0}, "what": "one periodic stack of partly crystallised Dy₀.₇Y₀.₃O₁.₅ and 3C-SiC(001), with two interfaces", "formula": "Dy21Y9C60O65Si70", "method": "A stack is periodic, with two abrupt interfaces on 3C-SiC(001), and has no native oxide, interlayer, hydrogen or fixed charge. Both of the channel's faces end in Si. The insulator has just enough extra anions to take the electrons of the faces' cut bonds. The insulator was melted and quenched between the faces by the learned potential PET-MAD, with every mass set to 25 u, under restraints that keep the channel whole, its back bonds free of anions, the anions apart and the film unpolarised. Then r²SCAN relaxed it for up to about eight steps at one k-point, with the channel's inner planes held, and lined up the two sides by the potentials at their atoms. The insulator's edges are medians over 6 cells of the glass alone, which PET-MAD quenched and r²SCAN relaxed. They are from PBE0 with 1/ε∞ of exact exchange, in one snapshot of PET-MAD's zero-point and 300 K vibrations. The channel's edges are HSE06's at r²SCAN's lattice, with the valence edge raised as spin–orbit coupling raises r²SCAN's. The code is our DFT code, but for the channel's lattice and spin–orbit shift and the glass's ε∞, which are VASP's.", "check_against_measurements": {"summary": "This method failed its check, against internal photoemission from one group on 12 channels and photoemission from seven groups on silicon. Between channels, a change in the insulator's conduction edge over the channel's valence edge was 0.68 eV off (root mean square), where 0.5 was allowed and predicting no change gives 0.70. A change of insulator was 0.69 eV off for electrons, against 0.64, and 0.87 for holes, against 0.92. Without silica, both were about twice as far off as predicting no change. Against internal photoemission, the conduction edges of insulators other than silica lay 0.5 eV too low on silicon, on average, and 0.5 eV too high on germanium. Barriers for holes were 0.7 eV too high on average, and Al₂O₃'s and HfO₂'s on silicon 0.9 to 2.3 eV too high. Nine of the alloy channels weren't compared, SiGe among them. The channel's gap, which the barrier for electrons subtracts, is unchecked, as are the density, the permittivity and the bonds.", "properties": {}}, "known_limit": "Where our DFT code holds a lanthanide's 4f shell in the core, it uses pslibrary's PAW files with an added f projector. That projector was set by agreement with VASP, so a repeat in VASP isn't wholly independent.", "caveats": ["The potential feels no long-range field, and it sets where the ions near the interface end up, and so the interface's dipole. Melting eight pairs again in r²SCAN moved their mean barriers by up to 0.7 eV, and the standard errors leave that out.", "A stack has a gap if r²SCAN gives it over 0.3 eV at its one k-point. The others are averaged in, and the mean is unsound if they are the majority.", "The learned potential treated Dy as Y. DFT has Dy with its 4f shell in the core, so the edges leave out any 4f levels.", "By our own rule, a cell is partly crystallised if its cations' strongest Bragg peak is over half a perfect crystal's. Glassy ones have 0.15 to 0.4 of it, and some lie between.", "The hybrid's gaps of these glasses can miss those of real films by about 2 eV either way. Silica's is 9.9 eV against a measured 8.9 (Afanas'ev and Stesmans, 2000)."], "this_stack": {"electron_barrier_ev": 3.083, "hole_barrier_ev": 0.101, "r2scan_gap_at_one_k_point_ev": 1.593}, "mean_of_all_stacks": {"electron_barrier_ev": 2.645, "hole_barrier_ev": 0.539, "percent_with_a_gap": 100.0}, "partly_crystallised": true, "strongest_bragg_peak_of_the_cations": 0.57, "mean_atom_of_the_channel_faces": {"bonds_to_insulator_anions": 2.05, "bonds_to_insulator_cations": 0.0, "bonds_along_the_face": 0.0, "share_with_under_four_bonds": 0.0}, "largest_force_left_ev_angstrom": 0.124, "quench_ps": 13.8, "structure_from_learned_potential": {"lattice_angstrom": [[8.708, 4.354, 0.0], [-4.354, 8.708, 0.0], [0.0, 0.0, 29.675]], "sites_fractional": [["Si", 0.99, 0.9967, 0.435], ["Si", 0.3019, 0.1115, 0.4545], ["Si", 0.1656, 0.3984, 0.4453], ["Si", 0.5236, 0.5023, 0.4487], ["Si", 0.4314, 0.8146, 0.4492], ["Si", 0.716, 0.906, 0.4304], ["Si", 0.6059, 0.2008, 0.4372], ["Si", 0.8842, 0.2939, 0.436], ["Si", 0.8022, 0.6001, 0.4334], ["Si", 0.0733, 0.7016, 0.4436], ["C", 0.2468, 0.2537, 0.4106], ["C", 0.3525, 0.954, 0.4115], ["C", 0.4527, 0.6512, 0.4112], ["C", 0.5506, 0.3555, 0.4055], ["C", 0.6534, 0.0547, 0.3998], ["C", 0.7531, 0.7495, 0.3988], ["C", 0.8473, 0.4469, 0.4005], ["C", 0.944, 0.1487, 0.401], ["C", 0.045, 0.846, 0.4023], ["C", 0.1421, 0.5525, 0.4073], ["Si", 0.1022, 0.2001, 0.3681], ["Si", 0.2035, 0.8995, 0.3698], ["Si", 0.2994, 0.6008, 0.3708], ["Si", 0.3965, 0.3029, 0.3698], ["Si", 0.4956, 0.0012, 0.3679], ["Si", 0.596, 0.6987, 0.3669], ["Si", 0.696, 0.4, 0.3655], ["Si", 0.8001, 0.1012, 0.3636], ["Si", 0.9025, 0.7992, 0.3639], ["Si", 0.0005, 0.4999, 0.3661], ["C", 0.15, 0.05, 0.3301], ["C", 0.45, 0.15, 0.3301], ["C", 0.35, 0.45, 0.3301], ["C", 0.65, 0.55, 0.3301], ["C", 0.55, 0.85, 0.3301], ["C", 0.85, 0.95, 0.3301], ["C", 0.75, 0.25, 0.3301], ["C", 0.05, 0.35, 0.3301], ["C", 0.95, 0.65, 0.3301], ["C", 0.25, 0.75, 0.3301], ["Si", 0.0, 0.0, 0.2934], ["Si", 0.3, 0.1, 0.2934], ["Si", 0.2, 0.4, 0.2934], ["Si", 0.5, 0.5, 0.2934], ["Si", 0.4, 0.8, 0.2934], ["Si", 0.7, 0.9, 0.2934], ["Si", 0.6, 0.2, 0.2934], ["Si", 0.9, 0.3, 0.2934], ["Si", 0.8, 0.6, 0.2934], ["Si", 0.1, 0.7, 0.2934], ["C", 0.25, 0.25, 0.2568], ["C", 0.35, 0.95, 0.2568], ["C", 0.45, 0.65, 0.2568], ["C", 0.55, 0.35, 0.2568], ["C", 0.65, 0.05, 0.2568], ["C", 0.75, 0.75, 0.2568], ["C", 0.85, 0.45, 0.2568], ["C", 0.95, 0.15, 0.2568], ["C", 0.05, 0.85, 0.2568], ["C", 0.15, 0.55, 0.2568], ["Si", 0.1, 0.2, 0.2201], ["Si", 0.2, 0.9, 0.2201], ["Si", 0.3, 0.6, 0.2201], ["Si", 0.4, 0.3, 0.2201], ["Si", 0.5, 1.0, 0.2201], ["Si", 0.6, 0.7, 0.2201], ["Si", 0.7, 0.4, 0.2201], ["Si", 0.8, 0.1, 0.2201], ["Si", 0.9, 0.8, 0.2201], ["Si", 1.0, 0.5, 0.2201], ["C", 0.15, 0.05, 0.1834], ["C", 0.45, 0.15, 0.1834], ["C", 0.35, 0.45, 0.1834], ["C", 0.65, 0.55, 0.1834], ["C", 0.55, 0.85, 0.1834], ["C", 0.85, 0.95, 0.1834], ["C", 0.75, 0.25, 0.1834], ["C", 0.05, 0.35, 0.1834], ["C", 0.95, 0.65, 0.1834], ["C", 0.25, 0.75, 0.1834], ["Si", 0.0, 0.0, 0.1467], ["Si", 0.3, 0.1, 0.1467], ["Si", 0.2, 0.4, 0.1467], ["Si", 0.5, 0.5, 0.1467], ["Si", 0.4, 0.8, 0.1467], ["Si", 0.7, 0.9, 0.1467], ["Si", 0.6, 0.2, 0.1467], ["Si", 0.9, 0.3, 0.1467], ["Si", 0.8, 0.6, 0.1467], ["Si", 0.1, 0.7, 0.1467], ["C", 0.25, 0.25, 0.11], ["C", 0.35, 0.95, 0.11], ["C", 0.45, 0.65, 0.11], ["C", 0.55, 0.35, 0.11], ["C", 0.65, 0.05, 0.11], ["C", 0.75, 0.75, 0.11], ["C", 0.85, 0.45, 0.11], ["C", 0.95, 0.15, 0.11], ["C", 0.05, 0.85, 0.11], ["C", 0.15, 0.55, 0.11], ["Si", 0.1001, 0.1992, 0.0745], ["Si", 0.2003, 0.901, 0.0745], ["Si", 0.2995, 0.6014, 0.0749], ["Si", 0.3996, 0.3022, 0.0744], ["Si", 0.5046, 0.0026, 0.072], ["Si", 0.6021, 0.7016, 0.0737], ["Si", 0.6991, 0.3956, 0.074], ["Si", 0.7962, 0.096, 0.072], ["Si", 0.9006, 0.7967, 0.0743], ["Si", 0.0019, 0.4961, 0.075], ["C", 0.1503, 0.0497, 0.0371], ["C", 0.4503, 0.1558, 0.0369], ["C", 0.3484, 0.4544, 0.0381], ["C", 0.6504, 0.5483, 0.0388], ["C", 0.5596, 0.8524, 0.0327], ["C", 0.8502, 0.9404, 0.035], ["C", 0.7439, 0.2455, 0.0344], ["C", 0.0502, 0.3469, 0.0375], ["C", 0.9535, 0.6446, 0.0384], ["C", 0.2514, 0.7522, 0.0376], ["Si", 0.9999, 0.9983, 0.0027], ["Si", 0.3007, 0.1068, 0.0033], ["Si", 0.1999, 0.4015, 0.0032], ["Si", 0.4963, 0.5133, 0.0035], ["Si", 0.4014, 0.8035, 0.0027], ["Si", 0.7224, 0.8667, 0.9929], ["Si", 0.5842, 0.2218, 0.9954], ["Si", 0.9012, 0.2901, 0.0024], ["Si", 0.8072, 0.5754, 0.0051], ["Si", 0.1027, 0.6956, 0.0037], ["Y", 0.0251, 0.5235, 0.6917], ["O", 0.7684, 0.7047, 0.973], ["Dy", 0.3061, 0.2969, 0.8647], ["O", 0.6757, 0.7816, 0.8568], ["O", 0.9275, 0.6432, 0.4657], ["O", 0.4181, 0.6399, 0.5898], ["Dy", 0.3441, 0.8241, 0.6278], ["O", 0.5165, 0.8349, 0.6779], ["O", 0.0557, 0.8466, 0.9742], ["O", 0.3684, 0.5235, 0.776], ["O", 0.1586, 0.1385, 0.8869], ["O", 0.1401, 0.7552, 0.4889], ["O", 0.9587, 0.5952, 0.8511], ["O", 0.9272, 0.7102, 0.6596], ["O", 0.5469, 0.0051, 0.7751], ["Dy", 0.7491, 0.8808, 0.7858], ["O", 0.8121, 0.4616, 0.7082], ["O", 0.3128, 0.5227, 0.864], ["O", 0.9042, 0.9089, 0.5594], ["O", 0.28, 0.1399, 0.5096], ["Y", 0.6241, 0.3583, 0.6784], ["O", 0.5791, 0.1252, 0.9532], ["O", 0.5414, 0.3775, 0.9753], ["O", 0.9537, 0.1441, 0.9767], ["O", 0.7296, 0.169, 0.6585], ["Y", 0.8415, 0.1163, 0.5978], ["O", 0.2382, 0.2066, 0.7993], ["Dy", 0.1919, 0.1367, 0.646], ["O", 0.7462, 0.2502, 0.4657], ["O", 0.2748, 0.299, 0.5941], ["Dy", 0.1444, 0.9679, 0.5395], ["O", 0.1504, 0.5504, 0.9772], ["O", 0.7664, 0.0574, 0.8445], ["O", 0.5285, 0.5558, 0.6824], ["O", 0.3894, 0.8028, 0.5012], ["O", 0.1178, 0.0397, 0.4653], ["Dy", 0.9882, 0.1121, 0.8307], ["O", 0.0916, 0.3044, 0.693], ["Y", 0.8904, 0.1919, 0.7178], ["O", 0.847, 0.9486, 0.4635], ["O", 0.8538, 0.3315, 0.5647], ["O", 0.0146, 0.3354, 0.4673], ["O", 0.0249, 0.8824, 0.8681], ["O", 0.2411, 0.5923, 0.682], ["O", 0.6374, 0.0426, 0.5672], ["O", 0.9827, 0.0574, 0.6652], ["O", 0.6027, 0.7057, 0.7653], ["O", 0.6627, 0.2302, 0.7388], ["Dy", 0.2809, 0.6276, 0.5336], ["O", 0.3854, 0.9018, 0.8715], ["O", 0.7442, 0.9261, 0.9433], ["Y", 0.4462, 0.1787, 0.5611], ["O", 0.8865, 0.2815, 0.7968], ["O", 0.5565, 0.3597, 0.6006], ["Dy", 0.863, 0.7492, 0.8916], ["O", 0.2182, 0.4437, 0.4939], ["Y", 0.6578, 0.2328, 0.8095], ["Dy", 0.0138, 0.8797, 0.7077], ["O", 0.6785, 0.5584, 0.4671], ["Dy", 0.6998, 0.8599, 0.536], ["O", 0.482, 0.1717, 0.8553], ["Dy", 0.1666, 0.625, 0.817], ["Dy", 0.5936, 0.9964, 0.89], ["Dy", 0.8549, 0.5098, 0.7897], ["O", 0.2525, 0.2544, 0.9767], ["Dy", 0.0846, 0.3336, 0.5492], ["O", 0.0628, 0.133, 0.581], ["O", 0.3363, 0.022, 0.5969], ["Dy", 0.2648, 0.3516, 0.7424], ["O", 0.9677, 0.0174, 0.7665], ["O", 0.4768, 0.4651, 0.4994], ["O", 0.3996, 0.2554, 0.6885], ["O", 0.8919, 0.7161, 0.7548], ["O", 0.3416, 0.9522, 0.9758], ["Y", 0.1993, 0.9368, 0.9063], ["Y", 0.7108, 0.7005, 0.6958], ["Dy", 0.3617, 0.4696, 0.6308], ["O", 0.5956, 0.8608, 0.4647], ["Dy", 0.966, 0.7025, 0.5878], ["Y", 0.5759, 0.0429, 0.6996], ["Dy", 0.3911, 0.6978, 0.7267], ["O", 0.8558, 0.437, 0.9765], ["O", 0.2703, 0.7993, 0.7841], ["O", 0.7604, 0.9251, 0.7128], ["O", 0.6581, 0.4533, 0.827], ["O", 0.1079, 0.5274, 0.5824], ["O", 0.4808, 0.1504, 0.4685], ["Dy", 0.5154, 0.6137, 0.8279], ["O", 0.0824, 0.4949, 0.7643], ["O", 0.4479, 0.6581, 0.9764], ["Dy", 0.3509, 0.9997, 0.8037], ["O", 0.2311, 0.9224, 0.6854], ["Dy", 0.6761, 0.4617, 0.5492], ["O", 0.1725, 0.7921, 0.5807], ["O", 0.7476, 0.662, 0.5668]]}, "structure_after_r2scan": {"lattice_angstrom": [[8.708, 4.354, 0.0], [-4.354, 8.708, 0.0], [0.0, 0.0, 29.675]], "sites_fractional": [["Si", 0.9924, 0.9962, 0.4344], ["Si", 0.3002, 0.1138, 0.4536], ["Si", 0.1685, 0.3997, 0.4436], ["Si", 0.5241, 0.5021, 0.4482], ["Si", 0.4303, 0.8181, 0.4487], ["Si", 0.716, 0.9052, 0.4303], ["Si", 0.606, 0.2006, 0.4365], ["Si", 0.8859, 0.2942, 0.4352], ["Si", 0.8028, 0.6, 0.4324], ["Si", 0.075, 0.7017, 0.4426], ["C", 0.2471, 0.2544, 0.4093], ["C", 0.3529, 0.9551, 0.4103], ["C", 0.4521, 0.6518, 0.4111], ["C", 0.5508, 0.3554, 0.4049], ["C", 0.6541, 0.0538, 0.3994], ["C", 0.7534, 0.7498, 0.3982], ["C", 0.848, 0.4468, 0.3998], ["C", 0.9451, 0.1484, 0.4005], ["C", 0.0456, 0.8462, 0.4014], ["C", 0.1426, 0.5532, 0.406], ["Si", 0.1027, 0.2002, 0.3681], ["Si", 0.2043, 0.8998, 0.3698], ["Si", 0.2999, 0.6012, 0.3708], ["Si", 0.3968, 0.3028, 0.3698], ["Si", 0.4961, 0.0011, 0.368], ["Si", 0.5958, 0.6989, 0.3672], ["Si", 0.6962, 0.4, 0.3657], ["Si", 0.8005, 0.101, 0.3638], ["Si", 0.9027, 0.7993, 0.3639], ["Si", 0.0008, 0.5002, 0.366], ["C", 0.15, 0.05, 0.3301], ["C", 0.45, 0.15, 0.3301], ["C", 0.35, 0.45, 0.3301], ["C", 0.65, 0.55, 0.3301], ["C", 0.55, 0.85, 0.3301], ["C", 0.85, 0.95, 0.3301], ["C", 0.75, 0.25, 0.3301], ["C", 0.05, 0.35, 0.3301], ["C", 0.95, 0.65, 0.3301], ["C", 0.25, 0.75, 0.3301], ["Si", 0.0, 0.0, 0.2934], ["Si", 0.3, 0.1, 0.2934], ["Si", 0.2, 0.4, 0.2934], ["Si", 0.5, 0.5, 0.2934], ["Si", 0.4, 0.8, 0.2934], ["Si", 0.7, 0.9, 0.2934], ["Si", 0.6, 0.2, 0.2934], ["Si", 0.9, 0.3, 0.2934], ["Si", 0.8, 0.6, 0.2934], ["Si", 0.1, 0.7, 0.2934], ["C", 0.25, 0.25, 0.2568], ["C", 0.35, 0.95, 0.2568], ["C", 0.45, 0.65, 0.2568], ["C", 0.55, 0.35, 0.2568], ["C", 0.65, 0.05, 0.2568], ["C", 0.75, 0.75, 0.2568], ["C", 0.85, 0.45, 0.2568], ["C", 0.95, 0.15, 0.2568], ["C", 0.05, 0.85, 0.2568], ["C", 0.15, 0.55, 0.2568], ["Si", 0.1, 0.2, 0.2201], ["Si", 0.2, 0.9, 0.2201], ["Si", 0.3, 0.6, 0.2201], ["Si", 0.4, 0.3, 0.2201], ["Si", 0.5, 1.0, 0.2201], ["Si", 0.6, 0.7, 0.2201], ["Si", 0.7, 0.4, 0.2201], ["Si", 0.8, 0.1, 0.2201], ["Si", 0.9, 0.8, 0.2201], ["Si", 1.0, 0.5, 0.2201], ["C", 0.15, 0.05, 0.1834], ["C", 0.45, 0.15, 0.1834], ["C", 0.35, 0.45, 0.1834], ["C", 0.65, 0.55, 0.1834], ["C", 0.55, 0.85, 0.1834], ["C", 0.85, 0.95, 0.1834], ["C", 0.75, 0.25, 0.1834], ["C", 0.05, 0.35, 0.1834], ["C", 0.95, 0.65, 0.1834], ["C", 0.25, 0.75, 0.1834], ["Si", 0.0, 0.0, 0.1467], ["Si", 0.3, 0.1, 0.1467], ["Si", 0.2, 0.4, 0.1467], ["Si", 0.5, 0.5, 0.1467], ["Si", 0.4, 0.8, 0.1467], ["Si", 0.7, 0.9, 0.1467], ["Si", 0.6, 0.2, 0.1467], ["Si", 0.9, 0.3, 0.1467], ["Si", 0.8, 0.6, 0.1467], ["Si", 0.1, 0.7, 0.1467], ["C", 0.25, 0.25, 0.11], ["C", 0.35, 0.95, 0.11], ["C", 0.45, 0.65, 0.11], ["C", 0.55, 0.35, 0.11], ["C", 0.65, 0.05, 0.11], ["C", 0.75, 0.75, 0.11], ["C", 0.85, 0.45, 0.11], ["C", 0.95, 0.15, 0.11], ["C", 0.05, 0.85, 0.11], ["C", 0.15, 0.55, 0.11], ["Si", 0.1001, 0.1991, 0.0739], ["Si", 0.2002, 0.9007, 0.074], ["Si", 0.2994, 0.6011, 0.0743], ["Si", 0.3998, 0.302, 0.0738], ["Si", 0.5047, 0.0026, 0.0715], ["Si", 0.6024, 0.7013, 0.0731], ["Si", 0.6988, 0.3956, 0.0734], ["Si", 0.7963, 0.0962, 0.0715], ["Si", 0.9007, 0.7965, 0.0738], ["Si", 0.0019, 0.4964, 0.0744], ["C", 0.1501, 0.0492, 0.0366], ["C", 0.4506, 0.1557, 0.0364], ["C", 0.3483, 0.454, 0.0375], ["C", 0.6506, 0.5483, 0.0382], ["C", 0.5598, 0.8522, 0.0324], ["C", 0.8504, 0.9404, 0.0349], ["C", 0.7438, 0.2455, 0.0339], ["C", 0.0502, 0.347, 0.037], ["C", 0.9531, 0.6445, 0.0377], ["C", 0.251, 0.7518, 0.0371], ["Si", 0.9991, 0.998, 0.0019], ["Si", 0.3012, 0.1066, 0.0028], ["Si", 0.2, 0.401, 0.0022], ["Si", 0.4964, 0.5129, 0.0026], ["Si", 0.4016, 0.8031, 0.002], ["Si", 0.7229, 0.8679, 0.9922], ["Si", 0.5837, 0.2217, 0.994], ["Si", 0.9009, 0.2905, 0.0016], ["Si", 0.8068, 0.5758, 0.0038], ["Si", 0.1025, 0.695, 0.0027], ["Y", 0.0382, 0.5422, 0.6989], ["O", 0.7675, 0.7056, 0.9718], ["Dy", 0.3111, 0.2921, 0.8598], ["O", 0.6814, 0.7858, 0.8549], ["O", 0.9288, 0.6434, 0.4638], ["O", 0.424, 0.6436, 0.588], ["Dy", 0.3424, 0.8248, 0.6289], ["O", 0.5196, 0.8284, 0.6783], ["O", 0.0554, 0.8463, 0.973], ["O", 0.4163, 0.4897, 0.7671], ["O", 0.1596, 0.1438, 0.885], ["O", 0.1408, 0.7549, 0.4877], ["O", 0.948, 0.599, 0.8507], ["O", 0.9361, 0.7104, 0.6578], ["O", 0.5631, 0.9863, 0.7743], ["Dy", 0.7672, 0.8747, 0.7838], ["O", 0.8219, 0.4585, 0.7077], ["O", 0.3115, 0.5175, 0.8559], ["O", 0.9127, 0.9084, 0.5577], ["O", 0.2776, 0.1498, 0.5081], ["Y", 0.6163, 0.3509, 0.6797], ["O", 0.5776, 0.1266, 0.9514], ["O", 0.5411, 0.378, 0.974], ["O", 0.9531, 0.1444, 0.976], ["O", 0.7285, 0.1682, 0.6574], ["Y", 0.8452, 0.1236, 0.5963], ["O", 0.2424, 0.1881, 0.7973], ["Dy", 0.1964, 0.1448, 0.6446], ["O", 0.7474, 0.2496, 0.464], ["O", 0.279, 0.3004, 0.5914], ["Dy", 0.1505, 0.9692, 0.5394], ["O", 0.1504, 0.5497, 0.976], ["O", 0.7799, 0.056, 0.8434], ["O", 0.54, 0.5554, 0.6756], ["O", 0.3832, 0.814, 0.5], ["O", 0.123, 0.0376, 0.4636], ["Dy", 0.9973, 0.1172, 0.8268], ["O", 0.0999, 0.3193, 0.6921], ["Y", 0.8969, 0.2113, 0.7157], ["O", 0.8488, 0.9484, 0.4623], ["O", 0.8578, 0.3343, 0.561], ["O", 0.0183, 0.3358, 0.4655], ["O", 0.0449, 0.8689, 0.8636], ["O", 0.25, 0.6129, 0.6783], ["O", 0.644, 0.0458, 0.5647], ["O", 0.9829, 0.0739, 0.6631], ["O", 0.6446, 0.6819, 0.7634], ["O", 0.6674, 0.2225, 0.7388], ["Dy", 0.2848, 0.6306, 0.5323], ["O", 0.3895, 0.9085, 0.8732], ["O", 0.7473, 0.9292, 0.943], ["Y", 0.449, 0.1787, 0.5602], ["O", 0.8947, 0.2877, 0.7943], ["O", 0.5577, 0.3577, 0.5996], ["Dy", 0.8655, 0.7559, 0.8914], ["O", 0.2244, 0.4477, 0.4909], ["Y", 0.6684, 0.2336, 0.8093], ["Dy", 0.0143, 0.8907, 0.703], ["O", 0.6788, 0.559, 0.4655], ["Dy", 0.7101, 0.8613, 0.5356], ["O", 0.4884, 0.1654, 0.8506], ["Dy", 0.1542, 0.64, 0.8195], ["Dy", 0.6016, 0.9964, 0.8881], ["Dy", 0.8488, 0.5153, 0.7889], ["O", 0.2519, 0.2535, 0.9761], ["Dy", 0.0926, 0.3328, 0.5463], ["O", 0.0661, 0.135, 0.5794], ["O", 0.3356, 0.0206, 0.5943], ["Dy", 0.2703, 0.3398, 0.7431], ["O", 0.967, 0.0207, 0.7633], ["O", 0.4797, 0.4647, 0.499], ["O", 0.398, 0.2586, 0.685], ["O", 0.9356, 0.712, 0.7531], ["O", 0.3421, 0.9517, 0.9754], ["Y", 0.2023, 0.9445, 0.906], ["Y", 0.7204, 0.6916, 0.6907], ["Dy", 0.3632, 0.4728, 0.6285], ["O", 0.5959, 0.8593, 0.4645], ["Dy", 0.9738, 0.6977, 0.5865], ["Y", 0.5901, 0.0316, 0.6995], ["Dy", 0.4109, 0.6779, 0.7252], ["O", 0.8556, 0.4366, 0.9756], ["O", 0.3187, 0.7717, 0.7882], ["O", 0.7702, 0.9094, 0.7099], ["O", 0.664, 0.4498, 0.8284], ["O", 0.1195, 0.5289, 0.5772], ["O", 0.4795, 0.1495, 0.4667], ["Dy", 0.5158, 0.6072, 0.8238], ["O", 0.1064, 0.4927, 0.7685], ["O", 0.4475, 0.6577, 0.9756], ["Dy", 0.3678, 0.987, 0.8035], ["O", 0.2301, 0.94, 0.6833], ["Dy", 0.6769, 0.4641, 0.5498], ["O", 0.177, 0.7912, 0.5798], ["O", 0.7535, 0.6631, 0.5666]]}, "definitions": "The barrier for holes is the channel's valence edge less the insulator's, and that for electrons is the insulator's conduction edge less the channel's. By our own rule, the glass's valence edge passes over one filled level for every 20 anions, which in oxides usually puts it 0.2 to 0.7 eV under the highest, and with nitrogen can put it further. Its conduction edge passes over up to as many empty levels that are spread over fewer than ten atoms.", "run_times": ["r²SCAN and HSE06 on the channel's crystal in our DFT code (8 atoms): 9 s on 16 vCPUs (AMD EPYC).", "melt, quench and vibrations of the glass with PET-MAD, 6 runs (100 atoms): 1,499 to 1,558 s each on 4 vCPUs (AMD EPYC).", "r²SCAN relaxation of the glass in our DFT code, 6 runs (100 atoms): 156 to 472 s each on 16 vCPUs (Intel Xeon).", "levels of the glass in our DFT code, once with HSE06 and twice with dielectric-dependent PBE0, 6 runs (100 atoms): 427 to 939 s each on 16 vCPUs (Intel Xeon).", "melt and quench of the insulator on the channel with PET-MAD, 10 runs (225 atoms): 623 to 1,046 s each on 16 vCPUs (AMD EPYC, Intel Xeon).", "r²SCAN relaxation of the stack in our DFT code, 10 runs (225 atoms): 120 to 270 s each on 16 vCPUs (AMD EPYC, Intel Xeon)."]}